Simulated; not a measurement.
{"film": "amorphous InGaZnO₄", "atoms_in_a_cell": {"In": 24, "Ga": 24, "Zn": 24, "O": 96}, "method": "Plane-wave PAW calculations in our DFT code, on periodic amorphous cells of about 72 metal atoms, which a learned potential quenched and r²SCAN relaxed. The other methods are single points there, and the nuclei are at rest. DD-PBE0 has 1/ε∞ of exact exchange, and HISS is a double range-separated hybrid. DD-RSH-CAM has Thomas and Fermi's range here, counting the d shells, which isn't fitted to ε(q) as the published method's is. In the gaps that share is 0.276 and that range 1.28 Å⁻¹, while for ε∞ DD-PBE0's share is 1.11 over r²SCAN's ε∞ of the cell. The structures are from the one k-point (¼, ¼, ¼), and the levels and masses from a 2×2×2 mesh that includes Γ. Permittivities are by perturbation theory, with the field on a shifted 2×2×2 mesh. The middle of the smooth cutoff is at 540 eV, or 510 in the hybrids and 570 in TASK, and the ageing's trials were at 330.", "film's_making": "The film is modelled by 8 cubic, periodic and stoichiometric cells of 168 atoms, with no surface and no hydrogen of their own. A learned potential cooled each from a melt, at 10 K/ps from 1,900 to 700 K, at no pressure. r²SCAN relaxed the cells to zero pressure, though a cube keeps a shear stress of about 1 GPa, and aged them: it put a vacancy (neutral, and +2) or a proton at each O, or a hydride beside each metal atom, relaxed, undid that and relaxed again, and kept any form that was over 0.04 eV lower with no O–O or metal–metal bond. A wider search can still find lower ones. A sputtered or ALD film isn't made so, and its structure may differ.", "definitions": "The gap is from the highest filled level to the lowest empty one. The former is a localised tail state, so it isn't a Tauc gap. An edge's zero is the electrostatic potential within 0.5 Å of the O nuclei, less the free atom's, as a mean. It depends on the PAW datasets, so only changes between films in one method mean anything. Those aren't band offsets, since the zero moves with O's neighbours, as a core level does. The mass is the mean of three at the conduction band's minimum, with no carriers. The ions' part is harmonic and at fixed strain, and one soft mode can raise it greatly, so a film's is its cells' median. A metal atom is bonded to each O within 2.65 Å for In, 2.4 for Ga and 2.5 for Zn. The number of atoms that a state is spread over is the inverse of the sum of their shares' squares. Bragg strength is the mean of the three largest |⟨exp(ik·r)⟩|², and crystal-like atoms are counted by Steinhardt's q₆, each for the more ordered of the cations and the anions. A cell that passed 0.35 or 25% was dropped.", "known_errors": "In one cell of InGaZnO₄, Γ alone gave gaps within 0.05 eV (1.1%) of this mesh's in r²SCAN, TASK, HSE06, PBE0, DD-RSH-CAM and G₀W₀, and finer meshes raised r²SCAN's ε∞ by 0.4%. G₀W₀'s gap there, at Γ, was 21% wider from HSE06 than from r²SCAN. Before any ageing, eight cells of InGaZnO₄ that were three times as large had mean gaps at Γ 11 ± 4% narrower in r²SCAN and 7 ± 2% in HSE06 than eight of this size (with standard errors). So the gap isn't converged in size, probably since a larger cell holds a deeper tail state. In r²SCAN those cells were 1.3 ± 0.8% denser, and their mean bonds 0.1 to 0.2% longer. For ten cells drawn at random across the films, r²SCAN in VASP (at 600 eV, with its own PAW datasets) gave gaps at Γ 1.2 to 2.7% narrower than our DFT code's, and pressures of 0.8 to 1.1 GPa, which our DFT code's stiffnesses turn into 0.8 to 1.2% more volume. With harder datasets, at 750 eV and Γ alone, one of them had −0.6 GPa.", "lab_check": "Against measured films, r²SCAN's densities of InGaZnO₄, In₂O₃ and Ga₂O₃ were 2.3% off and the peaks of six bond lengths 0.9% (root mean squares), within our bars of 5 and 2%. Ten measured gaps, of eight compositions from In:Ga:Zn 1:0:1 to Ga₂O₃, were compared with the nearest of ours. On average HSE06's were 21% too narrow, which misses our bar of 15%, r²SCAN's 56%, TASK's 25% and those of G₀W₀ on r²SCAN 6%, while HISS's were 8% too wide, DD-PBE0's 9% and DD-RSH-CAM's 34%. A measured gap is an extrapolated onset, which leaves out the tail states that set these. HSE06's changes with composition were off by 18% of the measured changes (0.14 eV), within our bar of 50%. With no bar set, for InGaZnO₄ and Ga₂O₃ the root of DD-PBE0's ε∞ was 3 to 5% under the refractive index at 620 to 980 nm, and that ε∞ with the ions' part was 1 and 10% over the static permittivity. The masses and edges weren't checked.", "network_in_r²SCAN": {"percent_of_atoms_by_their_number_of_bonds": {"In": {"4": 3, "5": 47, "6": 49, "7": 1}, "Ga": {"4": 69, "5": 28, "6": 3}, "Zn": {"3": 2, "4": 71, "5": 25, "6": 2}, "O": {"2": 0, "3": 48, "4": 51, "5": 1}}, "bonds'_quartiles_Å": {"In–O": [2.103, 2.159, 2.231], "Ga–O": [1.839, 1.866, 1.917], "Zn–O": [1.943, 1.996, 2.067]}, "percent_of_linked_polyhedra_that_share": {"a corner": 80, "an edge": 20, "a face": 0}, "radius_of_a_cell's_widest_void_to_the_nuclei_Å": 2.6, "Bragg_strength": 0.16, "percent_of_crystal-like_atoms": 3, "mean_Bader_charges_e": {"In": 1.94, "Ga": 1.94, "Zn": 1.32, "O": -1.3}}, "edge_states_in_HSE06": {"highest_filled": {"atoms_that_it_is_spread_over": 9, "percent_on": {"In": 2, "Ga": 1, "Zn": 12, "O": 84}}, "lowest_empty": {"atoms_that_it_is_spread_over": 147, "percent_on": {"In": 23, "Ga": 12, "Zn": 15, "O": 51}}}, "warnings_on_these_values": ["permittivities: soft_polar_mode (in 6 of 8 cells)"], "values": {"gap, in eV": {"mean": {"r²SCAN": 1.37, "TASK": 2.33, "HSE06": 2.49, "HISS": 3.39, "DD-PBE0": 3.43, "DD-RSH-CAM": 4.22, "G₀W₀ on r²SCAN": 2.95}, "standard_deviation_over_cells": {"r²SCAN": 0.1, "TASK": 0.12, "HSE06": 0.11, "HISS": 0.11, "DD-PBE0": 0.11, "DD-RSH-CAM": 0.09, "G₀W₀ on r²SCAN": 0.11}}, "valence edge against a reference at the O atoms, in eV": {"mean": {"r²SCAN": -10.15, "TASK": -10.63, "HSE06": -10.97, "HISS": -11.97, "DD-PBE0": -11.57, "DD-RSH-CAM": -12.38}, "standard_deviation_over_cells": {"r²SCAN": 0.08, "TASK": 0.09, "HSE06": 0.08, "HISS": 0.08, "DD-PBE0": 0.08, "DD-RSH-CAM": 0.05}}, "conduction edge against a reference at the O atoms, in eV": {"mean": {"r²SCAN": -8.77, "TASK": -8.3, "HSE06": -8.48, "HISS": -8.58, "DD-PBE0": -8.13, "DD-RSH-CAM": -8.16}, "standard_deviation_over_cells": {"r²SCAN": 0.03, "TASK": 0.04, "HSE06": 0.03, "HISS": 0.03, "DD-PBE0": 0.03, "DD-RSH-CAM": 0.03}}, "electron's effective mass, in m₀": {"mean": {"r²SCAN": 0.235, "TASK": 0.292, "HSE06": 0.261}, "standard_deviation_over_cells": {"r²SCAN": 0.004, "TASK": 0.006, "HSE06": 0.005}}, "optical permittivity ε∞": {"mean": {"r²SCAN": 4.03, "DD-PBE0": 3.62}, "standard_deviation_over_cells": {"r²SCAN": 0.05, "DD-PBE0": 0.06}}, "ions' part of the static permittivity": {"median": {"r²SCAN": 9.5}, "standard_deviation_over_cells": {"r²SCAN": 1.0}}, "density, in g/cm³": {"mean": {"r²SCAN": 5.84}, "standard_deviation_over_cells": {"r²SCAN": 0.1}}, "mean In–O bond, in Å": {"mean": {"r²SCAN": 2.178}, "standard_deviation_over_cells": {"r²SCAN": 0.009}}, "mean Ga–O bond, in Å": {"mean": {"r²SCAN": 1.89}, "standard_deviation_over_cells": {"r²SCAN": 0.015}}, "mean Zn–O bond, in Å": {"mean": {"r²SCAN": 2.019}, "standard_deviation_over_cells": {"r²SCAN": 0.016}}, "mean number of bonds of In": {"mean": {"r²SCAN": 5.47}, "standard_deviation_over_cells": {"r²SCAN": 0.11}}, "mean number of bonds of Ga": {"mean": {"r²SCAN": 4.34}, "standard_deviation_over_cells": {"r²SCAN": 0.16}}, "mean number of bonds of Zn": {"mean": {"r²SCAN": 4.27}, "standard_deviation_over_cells": {"r²SCAN": 0.16}}, "mean number of bonds of O": {"mean": {"r²SCAN": 3.52}, "standard_deviation_over_cells": {"r²SCAN": 0.08}}}, "ageing_in_r²SCAN": {"trials": 3592, "of_which_lowered_the_cell": 23, "lower_forms_taken": 18, "each_cell's_fall_in_energy_eV": [0.53, 0.11, 0.55, 0.09, 0.0, 0.1, 0.73, 0.27], "like_trials_afterwards_at_random_sites": 192, "falls_of_over_0.04_eV_in_those": []}, "note_on_the_runs": "A run of the ageing, or of its test, holds dozens to hundreds of relaxations, of which only the longest gives the steps and atoms below. A figure in a warning there is one run's.", "run_times": ["anneals by molecular dynamics, and relaxations with a learned potential, and not DFT, 7 runs (168 atoms): 95 to 1,214 s each on one shared H100.", "r²SCAN relaxation of the atoms and the volume, in our DFT code, 15 runs (168 atoms): 8 to 16 s each on one H200.", "r²SCAN relaxations that age the cell, in our DFT code, 15 runs (167 to 169 atoms): 251 to 1,219 s each on one H200.", "permittivities by perturbation theory, in r²SCAN and then DD-PBE0, in our DFT code, 8 runs (168 atoms): 163 to 185 s each on one H200.", "single points in r²SCAN, TASK, HSE06, HISS, DD-PBE0, DD-RSH-CAM, with the search for lower states, in our DFT code, 8 runs (168 atoms): 181 to 213 s each on one H200.", "G₀W₀ on r²SCAN, in our DFT code, 8 runs (168 atoms): 36 to 45 s each on one H200.", "effective masses by perturbation theory, in r²SCAN, TASK and HSE06, in our DFT code, 8 runs (168 atoms): 23 to 28 s each on one H200.", "r²SCAN relaxations that test the cell's ageing, in our DFT code, 8 runs (167 atoms): 80 to 131 s each on one H200."]}